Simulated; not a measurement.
{"formula": "BaCaMgBi2", "space_group": "Cmc2_1", "property": "Seebeck coefficient against doping and temperature", "of": {"carriers": "holes"}, "method": {"name": "Boltzmann equation at a constant relaxation time, on HSE06's bands with spin–orbit coupling, as our own script fitted them to its levels and r²SCAN's", "program": "The DFT code and BoltzTraP2 26.3.1", "known_error": "In our tests on five undoped semimetals at 300 K, it had the wrong sign in two, and missed the measured coefficients by 8 to 79 μV/K, while it gave another, Fe₂VAl, a false gap of about 1 eV. In later tests with the DFT code on ScAs and WSi₂, whose bands overlap by over 1 eV, it had the right signs, and missed their small coefficients by up to 7 μV/K. In our tests on 16 doped crystals with gaps under 1 eV in r²SCAN, it missed 66 measured coefficients by 20 μV/K in the median, and nine in ten by under 70. Our checks add no k-points between the lines that a note describes, so a value can occasionally be off by several times what they show, above all where many bands cross near an edge, as in a supercell."}, "notes": ["Each mass is that of one parabolic band with as many holes and the same conductivity or Seebeck coefficient. Those are of the holes alone, and count the undoped crystal's own among them.", "The values without an axis are for grains of all orientations side by side.", "While one sign of carrier conducts, the coefficient depends on how the relaxation time changes with energy, and not on its length. The second set of values has scattering in proportion to the density of states, which in doped crystals missed measurements by more, nearly always falling short, and sometimes had the wrong sign.", "Doping only moves the Fermi level in the static crystal's bands, which is crude at 10²¹ per cm³. Phonon drag and polarons are left out, and whether the crystal can be so doped or so heated isn't calculated.", "The remaining notes are on the crystal's structure and ground state.", "Without spin–orbit coupling, the gap in r²SCAN+rVV10 of a compound of Pb, Bi or Po can be far wider than the real one, as it is in PbTe and Bi₂Te₃.", "With spin–orbit coupling a gap in r²SCAN+rVV10 is usually too narrow, so it needn't be nearer the real one than the gap without."], "caution": "Some of these results are doubtful; see the notes after them.", "values": {"net_doping_per_cm3": [1e+18, 1e+19, 1e+20, 1e+21], "seebeck_coefficient_microvolt_per_K": {"300 K": [213, 110, 44, null], "600 K": [39, 152, 89, null], "900 K": [0, 77, 127, null]}, "seebeck_coefficient_with_scattering_by_density_of_states_microvolt_per_K": {"300 K": [null, 51, 0, null], "600 K": [92, 94, 11, null], "900 K": [46, 66, 29, null]}, "seebeck_coefficient_by_axis_microvolt_per_K": {"a": {"300 K": [85, 126, 61, null], "600 K": [-169, 82, 114, null], "900 K": [-160, -74, 149, null]}, "b": {"300 K": [null, 117, 56, null], "600 K": [109, 181, 102, null], "900 K": [87, 147, 138, null]}, "c": {"300 K": [243, 104, 31, null], "600 K": [183, 168, 70, null], "900 K": [145, 164, 109, null]}}, "conductivity_over_relaxation_time_1e18_per_ohm_m_s": {"300 K": [0.2, 1.4, 7.8, null], "600 K": [0.76, 1.3, 7.5, null], "900 K": [1.9, 2.0, 7.1, null]}, "conductivity_over_relaxation_time_by_axis_1e18_per_ohm_m_s": {"a": {"300 K": [0.11, 0.69, 5.8, null], "600 K": [0.86, 0.87, 5.8, null], "900 K": [2.5, 2.1, 5.7, null]}, "b": {"300 K": [null, 0.79, 5.5, null], "600 K": [0.39, 0.77, 5.4, null], "900 K": [0.96, 1.2, 5.0, null]}, "c": {"300 K": [0.4, 2.8, 12, null], "600 K": [1.0, 2.4, 11, null], "900 K": [2.1, 2.8, 11, null]}}, "undoped_seebeck_coefficient_microvolt_per_K": {"300 K": 59, "600 K": 7, "900 K": -10}, "undoped_seebeck_coefficient_with_scattering_by_density_of_states_microvolt_per_K": {"300 K": 181, "600 K": 82, "900 K": 42}, "undoped_seebeck_coefficient_by_axis_microvolt_per_K": {"a": {"300 K": -246, "600 K": -195, "900 K": -168}, "b": {"300 K": null, "600 K": 82, "900 K": 78}, "c": {"300 K": 255, "600 K": 174, "900 K": 141}}, "undoped_conductivity_over_relaxation_time_1e18_per_ohm_m_s": {"300 K": 0.1, "600 K": 0.75, "900 K": 1.9}, "undoped_conductivity_over_relaxation_time_by_axis_1e18_per_ohm_m_s": {"a": {"300 K": 0.11, "600 K": 0.92, "900 K": 2.5}, "b": {"300 K": null, "600 K": 0.37, "900 K": 0.95}, "c": {"300 K": 0.15, "600 K": 0.95, "900 K": 2.1}}, "undoped_carriers_of_each_sign_per_cm3": {"300 K": 3.8e+17, "600 K": 3.4e+18, "900 K": 1e+19}, "fermi_level_below_the_valence_band_top_eV": {"300 K": [-0.01, 0.08, 0.27, null], "600 K": [-0.02, 0.05, 0.25, null], "900 K": [-0.02, 0.02, 0.22, null]}, "conductivity_mass_in_electron_masses": {"300 K": [0.16, 0.2, 0.36, null], "600 K": [0.23, 0.24, 0.37, null], "900 K": [0.3, 0.31, 0.4, null]}, "seebeck_mass_in_electron_masses": {"300 K": [0.17, 0.19, 0.32, null], "600 K": [0.21, 0.22, 0.34, null], "900 K": [0.27, 0.27, 0.36, null]}, "highest_power_factor_over_relaxation_time_1e10_W_per_m_K2_s": {"300 K": 1.9, "600 K": 6.8, "900 K": 13}, "doping_at_that_power_factor_per_cm3": {"300 K": 2e+20, "600 K": 3e+20, "900 K": 3e+20}, "seebeck_coefficient_at_that_power_factor_microvolt_per_K": {"300 K": 35, "600 K": 65, "900 K": 92}, "with_a_coefficient_of_at_least_100_microvolt_per_K": {"highest_power_factor_over_relaxation_time_1e10_W_per_m_K2_s": {"300 K": 1.7, "600 K": 5.6, "900 K": 13}, "doping_at_that_power_factor_per_cm3": {"300 K": 7e+18, "600 K": 7e+19, "900 K": 2e+20}, "seebeck_coefficient_at_that_power_factor_microvolt_per_K": {"300 K": 126, "600 K": 101, "900 K": 101}}, "gap_of_these_bands_eV": 0.11}, "structure": {"cell": {"a": 4.859, "b": 18.966, "c": 7.509}, "sites": [["Ba", "4a", 0, 0.1978, 0], ["Ca", "4a", 0, 0.0195, 0.2917], ["Mg", "4a", 0, 0.4067, 0.1185], ["Bi", "4a", 0, 0.1655, 0.5151], ["Bi", "4a", 0, 0.4406, 0.5102]], "relaxed_in": "r²SCAN+rVV10", "starting_structure": "a calculated one from the Open Quantum Materials Database"}, "ground_state": {"method": "r²SCAN+rVV10", "program": "dft", "energy_above_hull_meV_per_atom": 0, "magnetic_order": "none"}, "notes_on_the_results": {"notes": ["The bands are r²SCAN's, corrected by a fit to HSE06's own levels at 42 k-points. Near the edges the fit misses a point that is left out of it by about 8 meV, on average.", "The bands have a gap of 0.11 eV, against a gap of 0.07 eV in r²SCAN with spin–orbit coupling. A narrow gap or an overlap can change much with the method, and these results with it.", "Within 0.3 eV of their top, the valence bands have maxima at Γ (one valley) and at Γ (one valley, 0.27 eV lower).", "The sums count the calculated bands' states within 1.2 eV of the band edges, with BoltzTraP2's limit on the Fermi function's argument (fd._FD_XMAX) set to 60. For the second set, our script finds the mean squared velocity at each energy in bins of 0.005 meV, on up to eight randomly shifted k-meshes.", "BoltzTraP2 interpolated the bands from 328 k-points that symmetry leaves distinct, and misses further points near the edges by about 1 meV. The crystal's lattice planes lie up to 9.5 Å apart, so each k-point near a band edge was put on a line of 16 across the zone, at right angles to those planes. As a check, the sums were repeated with lines of half as many, and with a Fourier series that is smoother from one line to the next, and on a coarser mesh of the interpolated bands, each time with other random shifts. That changes the given tables of Seebeck coefficients and conductivities by 5% or less, with a coefficient's size taken as at least 86 μV/K and at most 500. Any that it changes by over 5%, or doesn't give, is null, as is an axis's coefficient wherever its conductivity is. So is any mass or power factor that rests on one, or itself changes by over 10%, or whose best doping isn't settled.", "The undoped crystal's own electrons and holes change the coefficient by 10 μV/K or more up to 10¹⁸ per cm³ at 300 K, up to 10¹⁹ at 600 K and up to 10¹⁹ at 900 K, and the second set's often at heavier doping and lower temperature too. Those values hang on the gap, and on giving electrons and holes the same relaxation time.", "The undoped values hang on the gap, and the coefficient above all on the assumption that electrons and holes have the same relaxation time. At 900 K the two sets disagree even in its sign, so the bands alone don't settle it.", "A Seebeck coefficient is also null where the Fermi level would lie over 0.5 eV beyond the gap, which wasn't calculated.", "The highest power factor is sought among the dopings of 10¹⁷ to 10²¹ per cm³ that give the coefficient the carriers' own sign, and leave the Fermi level within 0.5 eV of the gap. At 300, 600 and 900 K its coefficient is under 100 μV/K in size, so the carriers' own conduction of heat would leave a poor thermoelectric."]}, "run_times": {"this_property": ["r²SCAN single point, 2 runs (10 atoms): 16 s (36 k-points) and 23 s (144 k-points) on 4 vCPUs (AMD EPYC).", "r²SCAN single point with band energies (10 atoms, 80 k-points, bands at 102 k-points): 21 s on 16 vCPUs (AMD EPYC).", "r²SCAN single point with band energies, 2 runs (10 atoms, 80 k-points): 23 s (bands at 18 k-points) and 25 s (bands at 14 k-points) on 4 vCPUs (AMD EPYC).", "r²SCAN+SOC single point with band energies, 6 runs (10 atoms, 48 k-points): from 19 s (bands at 12 k-points) to 63 s (bands at 68 k-points) on 16 vCPUs, summing to 3.5 min.", "Gaussian-process model of a hybrid's correction to the bands, 3 runs: 1 s each on 4 vCPUs (AMD EPYC), summing to 3 s.", "HSE06+SOC single point with band energies, 4 runs (10 atoms, 36 k-points, light settings): from 2.4 min (bands at 9 k-points) to 4.3 min (bands at 6 k-points) on 32 vCPUs, summing to 12 min.", "r²SCAN+SOC single point with band energies, 2 runs (10 atoms, 48 k-points, bands at 90 k-points): 60 to 74 s each on 16 vCPUs (Intel Xeon).", "BoltzTraP2, band interpolation and Boltzmann transport, 4 runs (10 atoms, 14 bands): from 20 s to 38 s (both of those: 328 irreducible k-points) on 4 vCPUs (Intel Xeon), summing to 1.7 min.", "BoltzTraP2, band interpolation and search for valleys (10 atoms, 14 bands, 154 irreducible k-points): 6 s on 4 vCPUs (Intel Xeon).", "Together these used 8.1 vCPU-hours."]}}